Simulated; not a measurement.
{"material": "amorphous B₀.₈Al₀.₂O₁.₅ on Si", "family": "amorphous insulators on silicon, germanium and other cubic channels", "design": {"channel": "Si", "host": "B", "guest": "Al", "share": 0.2, "nitrogen": 0}, "what": "one cell of amorphous B₀.₈Al₀.₂O₁.₅", "formula": "Al10B40O75", "method": "Quenched from the melt with the learned potential PET-MAD, which also gave the vibrations, and relaxed with its cell in r²SCAN (our DFT code). The gap with vibrations is from one snapshot, so its difference from the gap at rest is noisy. A gap is at Γ. It passes over one filled level for every 20 anions, and up to as many empty ones that are spread over fewer than ten atoms. The optical permittivity is from r²SCAN in VASP.", "check_against_measurements": {"summary": "This method failed its check, against internal photoemission from one group on 12 channels and photoemission from seven groups on silicon. Between channels, a change in the insulator's conduction edge over the channel's valence edge was 0.68 eV off (root mean square), where 0.5 was allowed and predicting no change gives 0.70. A change of insulator was 0.69 eV off for electrons, against 0.64, and 0.87 for holes, against 0.92. Without silica, both were about twice as far off as predicting no change. Against internal photoemission, the conduction edges of insulators other than silica lay 0.5 eV too low on silicon, on average, and 0.5 eV too high on germanium. Barriers for holes were 0.7 eV too high on average, and Al₂O₃'s and HfO₂'s on silicon 0.9 to 2.3 eV too high. Nine of the alloy channels weren't compared, SiGe among them. The channel's gap, which the barrier for electrons subtracts, is unchecked, as are the density, the permittivity and the bonds.", "properties": {}}, "caveats": ["By our own rule, a cell is partly crystallised if its cations' strongest Bragg peak is over half a perfect crystal's. Glassy ones have 0.15 to 0.4 of it, and some lie between.", "The hybrid's gaps of these glasses can miss those of real films by about 2 eV either way. Silica's is 9.9 eV against a measured 8.9 (Afanas'ev and Stesmans, 2000)."], "quench_ps": 14.4, "partly_crystallised": false, "density_g_cm3": 2.048, "optical_permittivity_zz": 2.246, "gap_ev": {"r2scan": 5.845, "hse06": 7.02, "dielectric_dependent_pbe0": 9.776, "dielectric_dependent_pbe0_with_vibrations": 9.044}, "cations": {"Al": {"anions_around": 4.3, "median_bond_angstrom": 1.758}, "B": {"anions_around": 3.05, "median_bond_angstrom": 1.369}}, "largest_force_left_ev_angstrom": 0.222, "structure_from_learned_potential": {"lattice_angstrom": [[11.711, 0.0, 0.0], [0.0, 11.711, 0.0], [0.0, 0.0, 11.711]], "sites_fractional": [["O", 0.1189, 0.0244, 0.1254], ["O", 0.2849, 0.979, 0.3192], ["O", 0.3524, 0.5679, 0.1755], ["O", 0.7833, 0.0174, 0.6328], ["B", 0.9428, 0.4664, 0.4639], ["O", 0.8041, 0.2083, 0.5672], ["B", 0.2569, 0.9865, 0.9179], ["O", 0.3598, 0.7552, 0.5001], ["Al", 0.1568, 0.3988, 0.9462], ["O", 0.6456, 0.7079, 0.996], ["O", 0.9328, 0.5607, 0.5377], ["O", 0.515, 0.3548, 0.9347], ["B", 0.4009, 0.0689, 0.786], ["O", 0.2826, 0.7507, 0.0324], ["B", 0.7197, 0.0879, 0.075], ["O", 0.4036, 0.8198, 0.6873], ["B", 0.545, 0.3817, 0.6378], ["Al", 0.1837, 0.6485, 0.0755], ["B", 0.0055, 0.9171, 0.6084], ["Al", 0.3733, 0.0957, 0.5431], ["B", 0.833, 0.5711, 0.5957], ["B", 0.4221, 0.2977, 0.4706], ["B", 0.606, 0.0759, 0.8799], ["B", 0.6852, 0.3634, 0.3311], ["O", 0.2374, 0.2779, 0.9855], ["B", 0.428, 0.6649, 0.4949], ["B", 0.2989, 0.4691, 0.1378], ["O", 0.0179, 0.8702, 0.4987], ["Al", 0.5775, 0.5284, 0.4856], ["O", 0.8112, 0.1531, 0.0553], ["O", 0.6546, 0.2558, 0.3723], ["B", 0.3347, 0.2682, 0.0406], ["O", 0.5204, 0.3318, 0.7379], ["O", 0.4696, 0.7997, 0.9574], ["B", 0.2696, 0.8665, 0.2893], ["O", 0.819, 0.9327, 0.8158], ["B", 0.5585, 0.7242, 0.9227], ["B", 0.8971, 0.2633, 0.5183], ["O", 0.3954, 0.9502, 0.5276], ["O", 0.5496, 0.5014, 0.0731], ["O", 0.6277, 0.0868, 0.9956], ["O", 0.9972, 0.2144, 0.4991], ["B", 0.9548, 0.7949, 0.4387], ["B", 0.4898, 0.4177, 0.0317], ["O", 0.2384, 0.4096, 0.2347], ["O", 0.4975, 0.381, 0.5315], ["O", 0.2933, 0.0413, 0.8237], ["O", 0.4536, 0.6018, 0.3984], ["O", 0.0008, 0.7267, 0.3544], ["O", 0.1716, 0.243, 0.6566], ["O", 0.8385, 0.7871, 0.4533], ["B", 0.0968, 0.7363, 0.2907], ["B", 0.9436, 0.3574, 0.0475], ["O", 0.6568, 0.0918, 0.4939], ["O", 0.705, 0.0263, 0.1702], ["O", 0.4242, 0.1073, 0.6849], ["O", 0.1895, 0.4623, 0.8213], ["O", 0.3399, 0.9451, 0.998], ["O", 0.9421, 0.7834, 0.8757], ["B", 0.6212, 0.7677, 0.2957], ["O", 0.2219, 0.0878, 0.4788], ["B", 0.5715, 0.376, 0.8363], ["B", 0.7519, 0.7135, 0.46], ["B", 0.2603, 0.308, 0.6261], ["O", 0.3362, 0.5838, 0.7564], ["B", 0.7638, 0.0068, 0.746], ["O", 0.7508, 0.3599, 0.234], ["O", 0.9539, 0.847, 0.6873], ["Al", 0.1034, 0.141, 0.5703], ["O", 0.146, 0.9649, 0.9351], ["O", 0.655, 0.7151, 0.3954], ["O", 0.9681, 0.2626, 0.1159], ["O", 0.1343, 0.6375, 0.2321], ["O", 0.3543, 0.7939, 0.2686], ["O", 0.5101, 0.9686, 0.1508], ["O", 0.9409, 0.0838, 0.2003], ["B", 0.7094, 0.4773, 0.7258], ["O", 0.8105, 0.5269, 0.7023], ["B", 0.2025, 0.0437, 0.3707], ["B", 0.297, 0.4089, 0.3456], ["B", 0.3857, 0.8487, 0.5766], ["B", 0.9058, 0.1671, 0.1268], ["O", 0.7535, 0.5592, 0.179], ["O", 0.0502, 0.0183, 0.6341], ["O", 0.3844, 0.3813, 0.0836], ["Al", 0.1337, 0.5053, 0.3138], ["B", 0.2721, 0.488, 0.7476], ["O", 0.0066, 0.8736, 0.0468], ["Al", 0.6392, 0.6144, 0.1079], ["O", 0.0583, 0.6826, 0.0063], ["O", 0.6544, 0.4614, 0.3813], ["Al", 0.4193, 0.6635, 0.2614], ["O", 0.6735, 0.4342, 0.8279], ["O", 0.7427, 0.6276, 0.5414], ["O", 0.3872, 0.3408, 0.3631], ["Al", 0.4409, 0.6792, 0.7223], ["B", 0.0886, 0.9537, 0.0379], ["O", 0.2971, 0.4123, 0.6591], ["B", 0.3645, 0.82, 0.9979], ["O", 0.4831, 0.1825, 0.4558], ["O", 0.6409, 0.8781, 0.28], ["B", 0.7501, 0.1066, 0.5626], ["O", 0.8534, 0.4257, 0.0727], ["O", 0.2115, 0.4998, 0.0542], ["B", 0.0026, 0.7768, 0.9749], ["O", 0.1546, 0.8347, 0.2828], ["B", 0.6131, 0.957, 0.1968], ["O", 0.2406, 0.4798, 0.4164], ["O", 0.6355, 0.4593, 0.6321], ["O", 0.6778, 0.0755, 0.7925], ["B", 0.6016, 0.1787, 0.4375], ["O", 0.101, 0.0736, 0.3219], ["O", 0.563, 0.6976, 0.2183], ["B", 0.7866, 0.4496, 0.1651], ["Al", 0.457, 0.0466, 0.0371], ["O", 0.0131, 0.3843, 0.9626], ["O", 0.4973, 0.6258, 0.5833], ["O", 0.3972, 0.1768, 0.0652], ["B", 0.0541, 0.0594, 0.2166], ["O", 0.3332, 0.2564, 0.5437], ["O", 0.5528, 0.6762, 0.8187], ["O", 0.4877, 0.0616, 0.8742], ["O", 0.8749, 0.3766, 0.4957], ["O", 0.0044, 0.4698, 0.3682], ["B", 0.908, 0.8569, 0.7935]]}, "structure_after_r2scan": {"lattice_angstrom": [[11.492, 0.414, -0.105], [0.414, 11.44, -0.169], [-0.105, -0.169, 11.747]], "sites_fractional": [["O", 0.1142, 0.0104, 0.1247], ["O", 0.2816, 0.9729, 0.3177], ["O", 0.3818, 0.5442, 0.1794], ["O", 0.8003, 0.0444, 0.6314], ["B", 0.9237, 0.5, 0.4979], ["O", 0.7797, 0.2408, 0.5677], ["B", 0.2488, 0.9684, 0.9103], ["O", 0.3511, 0.7754, 0.4959], ["Al", 0.1746, 0.4125, 0.936], ["O", 0.6383, 0.6599, 0.0008], ["O", 0.9153, 0.601, 0.5678], ["O", 0.5413, 0.3275, 0.9268], ["B", 0.3805, 0.0606, 0.7794], ["O", 0.2405, 0.7614, 0.0569], ["B", 0.7165, 0.0615, 0.0574], ["O", 0.4024, 0.8423, 0.6828], ["B", 0.5569, 0.3866, 0.6346], ["Al", 0.1607, 0.6412, 0.0825], ["B", 0.0178, 0.938, 0.6091], ["Al", 0.3727, 0.1099, 0.5385], ["B", 0.82, 0.6254, 0.6338], ["B", 0.419, 0.3089, 0.4645], ["B", 0.5949, 0.061, 0.8623], ["B", 0.7002, 0.3614, 0.3397], ["O", 0.2557, 0.279, 0.957], ["B", 0.4188, 0.6765, 0.4946], ["B", 0.3177, 0.4603, 0.1306], ["O", 0.017, 0.8938, 0.4968], ["Al", 0.5647, 0.5253, 0.4849], ["O", 0.7906, 0.1449, 0.0436], ["O", 0.6458, 0.2588, 0.3545], ["B", 0.3485, 0.2553, 0.0226], ["O", 0.5358, 0.3291, 0.7285], ["O", 0.4392, 0.7259, 0.0023], ["B", 0.2747, 0.8558, 0.2913], ["O", 0.8232, 0.9467, 0.8087], ["B", 0.5402, 0.6884, 0.9403], ["B", 0.8833, 0.2866, 0.5344], ["O", 0.418, 0.9634, 0.5191], ["O", 0.5898, 0.4446, 0.0925], ["O", 0.6241, 0.0537, 0.9769], ["O", 0.9734, 0.2173, 0.4984], ["B", 0.9479, 0.8194, 0.4411], ["B", 0.5188, 0.3814, 0.0332], ["O", 0.2473, 0.3979, 0.2065], ["O", 0.5013, 0.3877, 0.5299], ["O", 0.2766, 0.0318, 0.8219], ["O", 0.4458, 0.6037, 0.4012], ["O", 0.9898, 0.7427, 0.3563], ["O", 0.1596, 0.2762, 0.6391], ["O", 0.8302, 0.8223, 0.4599], ["B", 0.0912, 0.7297, 0.2988], ["B", 0.9926, 0.3559, 0.0785], ["O", 0.6699, 0.0968, 0.4804], ["O", 0.718, 0.9909, 0.1461], ["O", 0.3927, 0.1169, 0.6866], ["O", 0.18, 0.48, 0.8109], ["O", 0.3417, 0.9157, 0.9799], ["O", 0.9419, 0.7797, 0.8608], ["B", 0.6395, 0.7455, 0.302], ["O", 0.2205, 0.0999, 0.4721], ["B", 0.5881, 0.3651, 0.8308], ["B", 0.7469, 0.7541, 0.4895], ["B", 0.2477, 0.3371, 0.6087], ["O", 0.3073, 0.6186, 0.7465], ["B", 0.7657, 0.0227, 0.7373], ["O", 0.7968, 0.352, 0.2701], ["O", 0.9776, 0.8652, 0.6888], ["Al", 0.0992, 0.1603, 0.5645], ["O", 0.1377, 0.9512, 0.9319], ["O", 0.6604, 0.7177, 0.4148], ["O", 0.9545, 0.2475, 0.064], ["O", 0.1147, 0.6232, 0.2347], ["O", 0.3689, 0.7889, 0.2601], ["O", 0.5237, 0.9303, 0.1278], ["O", 0.9327, 0.0944, 0.1907], ["B", 0.7068, 0.494, 0.7338], ["O", 0.7941, 0.5638, 0.7282], ["B", 0.1985, 0.0474, 0.3667], ["B", 0.2752, 0.3897, 0.3226], ["B", 0.3909, 0.8678, 0.5709], ["B", 0.8919, 0.1632, 0.105], ["O", 0.7976, 0.5335, 0.1706], ["O", 0.0657, 0.0376, 0.6368], ["O", 0.4061, 0.3592, 0.0711], ["Al", 0.073, 0.4815, 0.2967], ["B", 0.2521, 0.518, 0.7339], ["O", 0.9941, 0.8703, 0.0389], ["Al", 0.6595, 0.5725, 0.1164], ["O", 0.033, 0.6668, 0.0065], ["O", 0.6648, 0.4647, 0.3895], ["Al", 0.4346, 0.6515, 0.2572], ["O", 0.6785, 0.4364, 0.829], ["O", 0.7388, 0.7108, 0.5977], ["O", 0.3855, 0.357, 0.3601], ["Al", 0.4261, 0.6953, 0.7217], ["B", 0.0819, 0.9415, 0.0338], ["O", 0.2768, 0.4478, 0.6362], ["B", 0.34, 0.7926, 0.0161], ["O", 0.4846, 0.1888, 0.4508], ["O", 0.664, 0.8491, 0.2637], ["B", 0.7525, 0.1268, 0.558], ["O", 0.974, 0.4126, 0.1907], ["O", 0.2398, 0.5084, 0.0409], ["B", 0.9889, 0.769, 0.9674], ["O", 0.1634, 0.8165, 0.2976], ["B", 0.6298, 0.9214, 0.1757], ["O", 0.1816, 0.4179, 0.3878], ["O", 0.6396, 0.4703, 0.6336], ["O", 0.6612, 0.0796, 0.774], ["B", 0.6029, 0.1827, 0.4251], ["O", 0.0937, 0.0812, 0.3165], ["O", 0.5879, 0.6616, 0.2328], ["B", 0.849, 0.439, 0.2173], ["Al", 0.4602, 0.015, 0.0206], ["O", 0.0403, 0.4093, 0.997], ["O", 0.4867, 0.6345, 0.5853], ["O", 0.398, 0.1515, 0.0535], ["B", 0.0478, 0.0601, 0.2111], ["O", 0.3313, 0.2742, 0.5379], ["O", 0.533, 0.6781, 0.8258], ["O", 0.4781, 0.0374, 0.858], ["O", 0.8779, 0.4057, 0.5443], ["O", 0.9601, 0.5051, 0.3911], ["B", 0.9179, 0.8669, 0.7863]]}, "run_times": ["r²SCAN and HSE06 on the channel's crystal in our DFT code (8 atoms): 26 s on 16 vCPUs (Intel Xeon).", "melt, quench and vibrations of the glass with PET-MAD, 6 runs (125 atoms): 2,141 to 2,921 s each on 4 vCPUs (AMD EPYC).", "r²SCAN relaxation of the glass in our DFT code, 6 runs (125 atoms): 354 to 1,582 s each on 16 vCPUs (AMD EPYC, Intel Xeon).", "levels of the glass in our DFT code, once with HSE06 and twice with dielectric-dependent PBE0, 6 runs (125 atoms): 179 to 398 s each on 16 vCPUs (AMD EPYC, Intel Xeon).", "melt and quench of the insulator on the channel with PET-MAD, 10 runs (254 atoms): 858 to 1,445 s each on 16 vCPUs (AMD EPYC, Intel Xeon).", "r²SCAN relaxation of the stack in our DFT code, 10 runs (254 atoms): 155 to 271 s each on 16 vCPUs (AMD EPYC, Intel Xeon)."]}